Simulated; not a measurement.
{"formula": "LaPtGe", "space_group": "I4_1md", "property": "surface energy and work function", "of": {"face": "(0 0 1)", "terminations": ["La, with Ge at 1.21 Å beneath it as cut", "Pt, with Ge at 1.26 Å beneath it as cut"]}, "method": {"name": "r²SCAN on a slab", "program": "dft", "known_error": "In our r²SCAN tests, work functions were 0.2 eV too low on average and up to 0.7 (37 faces of 16 crystals), and five elements' mean surface energies within 21% of measurement; compounds' are untested."}, "notes": ["The surface stress is rough: in our test on one face of a metal, it went from 0.8 to 1.9 N/m with the mesh and the thickness.", "The cut breaks 21.7 La–Pt (3.29 Å), 10.9 La–Ge (3.33 Å) and 5.4 Pt–Ge (2.50 Å) bonds per nm², for the two new faces together.", "The slab's two sides differ, so its energy and stress are their means, and any pair of numbers is in the order of the terminations.", "The slab is bare and stoichiometric. A learned potential (PET-OMat) chose its cut and starting positions, from which r²SCAN relaxed it, with its middle held. A reconstruction may have been missed, and no other thickness was tried.", "The values leave out spin–orbit coupling."], "values": {"mean_surface_energy_J_per_m2": 1.41, "work_function_eV": [2.53, 4.62], "mean_tensile_surface_stress_averaged_over_directions_N_per_m": -0.3, "outer_atoms_move_out_from_slab_middle_A": [{"La": -0.33}, {"Pt": -0.31}]}, "structure": {"cell": {"a": 4.289, "c": 15.044}, "sites": [["La", "4a", 0, 0, 0], ["Pt", "4a", 0, 0, 0.4146], ["Ge", "4a", 0, 0, 0.5808]], "relaxed_in": "r²SCAN", "starting_structure": "a calculated one from the Materials Project", "slab": {"atoms": 12, "thickness_A": 15.0, "surface_cell": {"a": 4.29, "b": 4.29, "gamma": 90.0}}}, "ground_state": {"method": "r²SCAN", "program": "dft", "energy_above_hull_meV_per_atom": 0, "magnetic_order": "none"}, "notes_on_the_results": {"notes": ["Another cut of this face gives 1.49 J/m², as the mean of its two sides."]}, "run_times": {"this_property": ["The learned potential PET-OMat, first guess at the structure, which DFT may not use (6 atoms): 8 s on 4 vCPUs (AMD EPYC).", "The learned potential PET-OMat, screening and relaxations of candidate slabs, 3 runs (at most 112 atoms): from 35 s (1 face) to 1.7 min (12 faces) on 16 vCPUs, summing to 3.1 min.", "r²SCAN relaxation in a fixed cell, 5 runs (cell with vacuum): from 15 s (12 atoms, 81 k-points, 4 steps) to 5.5 min (48 atoms, 25 k-points, 6 steps) on 16 vCPUs (AMD EPYC), summing to 10 min.", "r²SCAN single point, 7 runs: from 20 s (12 atoms, 169 k-points, cell with vacuum) to 4.4 min (48 atoms, 49 k-points, cell with vacuum) on 16 vCPUs (AMD EPYC), summing to 11 min.", "r²SCAN single point, 3 runs (6 atoms): from 94 s (1,521 k-points) to 2.9 min (1,512 k-points) on 4 vCPUs (AMD EPYC), summing to 7.2 min.", "Together these used 7.0 vCPU-hours.", "These runs were for 5 cuts of its faces together."]}}